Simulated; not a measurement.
{"formula": "LaAlO3", "space_group": "R-3c", "property": "the elastic constants, and the bulk, shear and Young's moduli", "method": {"name": "small strains, starting from the crystal as relaxed in revPBE+D3", "program": "our DFT code", "run_in": "revPBE+D3", "as_run": ["Our DFT code strained the relaxed crystal, in revPBE+D3."], "in_general": "The cell is strained slightly along each independent direction, its atoms are relaxed, and the elastic constants are read from the stresses, in the ground state's own method and magnetic order. The moduli are Hill's means for a dense polycrystal at 0 K. They say how a perfect crystal gives at first, and nothing of when it yields or breaks. Our DFT code, VASP or ABINIT gives the forces and stresses, and our own scripts fit the constants to them. Outside our DFT code they also relax the atoms, and they correct VASP's stress for its cutoff."}, "notes": ["Our DFT code strained the relaxed crystal, in revPBE+D3."], "caution": "Some of these results are doubtful; see the notes after them.", "values": {"bulk_modulus_in_GPa": 186, "shear_modulus_in_GPa": 91, "Young's_modulus_in_GPa": 235}, "structure": {"cell": {"a": 5.371, "c": 13.091}, "sites": [["La", "6a", 0, 0, 0.25], ["Al", "6b", 0, 0, 0], ["O", "18e", 0.4635, 0, 0.25]], "relaxed_in": "revPBE+D3", "starting_structure": "a measured one from the Crystallography Open Database"}, "notes_on_the_results": {"notes": ["Elastic constants in GPa (atoms relaxed under strains of about 1%, x along a and y in the plane of a and b): C₁₁ = 317, C₁₂ = 142, C₁₃ = 95.6, C₃₃ = 374, C₄₄ = 111, C₁₄ = 55.3.", "A polycrystal, by Hill's mean: bulk modulus 186 GPa, shear modulus 91.2 GPa, Young's modulus 235 GPa, Poisson's ratio 0.29. The crystal is so anisotropic that the mean is only a rough guide, since Reuss's and Voigt's bounds put the shear modulus between 75.2 and 107 GPa."]}, "run_times": {"this_calculation": ["Our DFT code, revPBE+D3 relaxation in a fixed cell for the elastic constants, 5 runs (10 atoms, 6×6×6 k-mesh): from 3 s (1 step) to 17 s (9 steps) on 4 vCPUs (AMD EPYC), summing to 60 s."]}}